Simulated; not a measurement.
{"formula": "Sr6Pd5", "space_group": "Immm", "property": "electric field gradients and quadrupole couplings", "method": {"name": "r²SCAN", "program": "dft", "known_error": "In our tests on 74 crystals, 83 quadrupole couplings of various elements lay typically 10% from the measured ones, and within 25% four times in five, though small ones can be far off."}, "caution": "Some of these results are doubtful; see the notes after them.", "structure": {"cell": {"a": 5.24, "b": 7.458, "c": 15.731}, "sites": [["Sr", "4g", 0, 0.2456, 0], ["Sr", "8l", 0, 0.2521, 0.3316], ["Pd", "2b", 0, 0.5, 0.5], ["Pd", "4i", 0, 0, 0.167], ["Pd", "4j", 0.5, 0, 0.3327]], "relaxed_in": "r²SCAN", "starting_structure": "a calculated one from the Alexandria database"}, "values": {"sites": null}, "ground_state": {"method": "r²SCAN", "program": "dft", "energy_above_hull_meV_per_atom": 64, "magnetic_order": "none"}, "notes_on_the_results": {"notes": ["The gradients are for atoms at rest. Vzz is the tensor's principal value of largest size, in 10²¹ V/m², and η its asymmetry. C_Q is the size of eQVzz/h, for ¹⁰⁵Pd, which has spin 5/2 and Q = +660 mb (Stone, IAEA, INDC(NDS)-0833, 2021). A site's number counts its element's sites in the structure's order. None is given as a value, since a gradient at Pd didn't settle.", "At Pd1, Vzz = +1.45 along b and η = 0.65, so ¹⁰⁵Pd has C_Q = 23.1 MHz and its highest NQR line at 6.49 MHz. A coarser mesh of k-points changes it by 6%.", "The gradient at Pd2 didn't settle, since its Vzz of about −0.20 changes by 0.06 on a coarser mesh of k-points.", "At Pd3, Vzz = −0.78 along b and η = 0.24, so ¹⁰⁵Pd has C_Q = 12.4 MHz and its highest NQR line at 3.68 MHz. A coarser mesh of k-points changes it by 14%.", "By Löwdin's projections, Pd1's d orbitals hold 9.47 electrons, and dxy + dx²−y² − (dxz + dyz)/2 − dz² is 0.00, with z along the axis of Vzz; Pd3's d orbitals hold 9.48 electrons, and dxy + dx²−y² − (dxz + dyz)/2 − dz² is 0.00, with z along the axis of Vzz. These counts move charge from anions to cations, so they compare only between sites with like neighbours, and to about 0.03 electron. A positive imbalance makes Vzz more positive, but uneven p orbitals, which aren't counted, often outweigh it.", "Vzz at other sites: Sr1 −3.09 (with η = 0.91, so of unsure sign), Sr2 +3.20.", "At another element's site that isn't called unsure, a coarser mesh of k-points may change the gradient by up to a quarter, or by 0.04 × 10²¹ V/m² where it is small."]}, "run_times": {"this_property": ["r²SCAN single point with electric field gradients, 2 runs (11 atoms): 13 s (320 k-points) and 20 s (576 k-points) on 16 vCPUs (AMD EPYC).", "r²SCAN single point (11 atoms, 320 k-points): 21 s on 16 vCPUs (AMD EPYC).", "Together these used 14 vCPU-minutes."]}}